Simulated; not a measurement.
{"formula": "BaNiPdSn2", "space_group": "I-4m2", "property": "plasma frequency and Fermi velocity", "method": {"name": "r²SCAN", "program": "The DFT code and BoltzTraP2 26.3.1", "known_error": "In our tests on 28 metals, its plasma frequencies missed the measured ones by 13% in the median and were mostly too high, most of all in the magnets Fe and FeSn, at 1.7 and 2.6 times the measured."}, "notes": ["BoltzTraP2 interpolated the bands from 399 irreducible k-points. The sums over the Fermi surface are at 300 K, without spin–orbit coupling. The plasma frequency is Drude's, unscreened. All electrons are taken to have one mean free path λ, which isn't calculated. Correlations that make electrons heavier are left out."], "values": {"plasma_frequency_eV": 4.4, "rms_fermi_velocity_1e5_m_per_s": 5.1, "resistivity_times_mean_free_path_1e-16_ohm_m2": 14.0, "lowest_plasma_frequency_eV": 3.98, "highest_plasma_frequency_eV": 4.6, "resistivity_times_mean_free_path_along_best_axis_1e-16_ohm_m2": 11.9, "resistivity_times_mean_free_path_along_worst_axis_1e-16_ohm_m2": 21.2}, "structure": {"cell": {"a": 4.685, "c": 11.145}, "sites": [["Ba", "2a", 0, 0, 0], ["Ni", "2c", 0, 0.5, 0.25], ["Pd", "2d", 0, 0.5, 0.75], ["Sn", "4e", 0, 0, 0.3535]], "relaxed_in": "r²SCAN", "starting_structure": "a calculated one from the Alexandria database"}, "ground_state": {"method": "r²SCAN", "program": "dft", "energy_above_hull_meV_per_atom": 70, "magnetic_order": "none"}, "notes_on_the_results": {"notes": ["The plasma frequency is 4.60 eV in the ab plane and 3.98 along c, with a root mean square of 4.40. On their own k-mesh, these sums have 0.70 states per eV and atom at the Fermi level.", "The resistivity times λ is 11.9 × 10⁻¹⁶ Ω m² in the ab plane and 21.2 along c, with a harmonic mean of 14.0."]}, "run_times": {"this_property": ["r²SCAN single point with band energies, 4 runs (5 atoms, 400 k-points): from 19 s (bands at 66 k-points) to 37 s (bands at 320 k-points) on 4 vCPUs (AMD EPYC), summing to 2.0 min.", "r²SCAN single point with band energies (5 atoms, 400 k-points, bands at 399 k-points): 11 s on 16 vCPUs (AMD EPYC).", "BoltzTraP2, band interpolation and Boltzmann transport, 3 runs (5 atoms, 4 bands): from 7 s (66 irreducible k-points) to 10 s (399 irreducible k-points) on 4 vCPUs (Intel Xeon), summing to 24 s.", "Together these used 13 vCPU-minutes."]}}